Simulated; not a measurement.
{"formula": "MgIr2Ga2", "space_group": "P4/mbm", "property": "Mössbauer parameters", "of": {"nucleus": "193Ir"}, "method": {"name": "r²SCAN", "program": "dft", "known_error": "These runs use's own PAW data, which differ from the ground state's."}, "notes": ["Spin–orbit coupling is left out, which can move the gradients at and beside Ir. In our tests it moved some heavy elements' by next to nothing, and Bi's in Bi₂Se₃ by over half.", "Where the asymmetry is near 1, the signs and Vzz's axis say little."], "values": {"sites": {"Ir": {"isomer_shift_mm_per_s": -0.38, "quadrupole_splitting_mm_per_s": 2.65, "Vzz_1e21_V_per_m2": 15.4, "asymmetry": 0.86, "Vzz_axis": "at right angles to c"}}}, "structure": {"cell": {"a": 7.205, "c": 2.943}, "sites": [["Mg", "2a", 0, 0, 0], ["Ir", "4g", 0.1483, 0.6483, 0], ["Ga", "4h", 0.3505, 0.8505, 0.5]], "relaxed_in": "r²SCAN", "starting_structure": "a calculated one from the Alexandria database"}, "ground_state": {"method": "r²SCAN", "program": "dft", "energy_above_hull_meV_per_atom": 33, "magnetic_order": "none"}, "notes_on_the_results": {"notes": ["The parameters are for atoms at rest. Velocities are for the γ ray of 73 keV. The splitting has the sign of eQVzz, for the ground level's tabulated quadrupole moment Q of +751 mb (Stone, IAEA, INDC(NDS)-0833, 2021).", "By Löwdin's projections in the DFT code, Ir's d orbitals hold 8.27 electrons, and dxy + dx²−y² − (dxz + dyz)/2 − dz² is −0.24, with z along the axis of Vzz. These counts move charge from anions to cations, so they compare only between sites with like neighbours, and to about 0.03 electron. A positive imbalance makes Vzz more positive, but uneven p orbitals, which aren't counted, often outweigh it.", "The isomer shift is against Ir metal, from the density at the nucleus by a straight line that is fitted to the measured shifts of 7 sites. So few sites make the known error itself unsure, and five of them are complex ions, which we calculated in salts of our own choice.", "The remaining notes are on the crystal's structure and ground state.", "Another structure of this formula, one from OQMD in space group P4/mbm too but with its atoms arranged differently, lies 17 meV per atom below the crystal."]}, "run_times": {"this_property": ["r²SCAN single point with electric field gradients (10 atoms, 2,432 k-points): 77 s on 4 vCPUs (Intel Xeon).", "r²SCAN single point with electric field gradients on a coarser k-mesh as a check (10 atoms, 1,274 k-points): 26 s on 4 vCPUs (Intel Xeon).", "r²SCAN single point (10 atoms, 550 k-points): 25 s on 4 vCPUs (AMD EPYC).", "Together these used 8.5 vCPU-minutes."]}}